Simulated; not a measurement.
{"formula": "Sr4SnSe5", "space_group": "I4", "property": "lattice thermal conductivity", "of": {"temperature_K": 600}, "method": {"name": "the phonons' Boltzmann equation with three-phonon, four-phonon and isotope scattering, and wave-like tunnelling between branches, on forces from r²SCAN+rVV10", "program": "The DFT code, phono3py 4.13 and FourPhonon 1.3, with our own scripts for the force constants", "known_error": "In our test of r²SCAN near 300 K on 7 crystals with such strongly damped phonons, it was typically a factor of 1.4 from the measured value, and mostly too low."}, "notes": ["The crystal is taken as perfectly ordered, and any mixing of its elements on one kind of site, as in a solid solution, would usually lower the conductivity, and greatly if their masses differ widely.", "The conductivity is a mean over directions, for the perfect lattice as it is at 0 K, whether or not that survives to this temperature.", "The force constants were fitted to the forces in 142 randomly displaced supercells, with Born charges found by perturbation theory with r²SCAN.", "The strongest bonds set the cubic forces' share, which says little of a loosely held atom.", "The carriers' medians are weighted by the heat that each mode carries, and that of the free path needn't be the product of the other two. These medians follow whichever modes still carry the heat, so more scattering can raise them.", "Branches are counted from the lowest at each wavevector.", "The phonons' mesh has 882 wavevectors, and a listed mode's share of the heat is that of all its equivalent wavevectors together. The modes nearest Γ also stand for the longer waves that the mesh misses, so their shares, and those of the lowest frequencies, depend on the mesh. The four-phonon rates are sampled at random, so the lifetime and share of a mode that is scattered mostly that way can be far off.", "Tunnelling between branches is in the conductivity, and is left out of the shares of the heat and of the medians.", "An element's sites are numbered in the order in which the structure lists them.", "Wavevectors q are in the reciprocal axes of the conventional cell.", "The values leave out spin–orbit coupling.", "The remaining notes are on the crystal's structure and ground state.", "The gap in r²SCAN+rVV10 is typically 20 to 30% too narrow, by our tests."], "caution": "Some of these results are doubtful; see the notes after them.", "structure": {"cell": {"a": 9.817, "c": 6.231}, "sites": [["Sr", "8c", 0.1011, 0.2995, 0], ["Sn", "2a", 0, 0, 0.4824], ["Se", "2a", 0, 0, 0.0397], ["Se", "8c", 0.0993, 0.2984, 0.4988]], "relaxed_in": "r²SCAN+rVV10", "starting_structure": "a calculated one from the Alexandria database"}, "values": {"conductivity_W_per_m_K": 1.5, "conductivity_by_axis_W_per_m_K": {"a": 1.5, "b": 1.5, "c": 1.5}, "isotopically_pure_conductivity_W_per_m_K": 1.5, "conductivity_in_100_nm_grains_W_per_m_K": 1.3, "frequency_below_which_heat_is_carried_in_100_nm_grains_cm-1": {"50%": 51, "90%": 133}, "percent_of_heat_by_the_lowest_three_branches_in_100_nm_grains": 52, "lattice_thermal_diffusivity_mm2_per_s": 1.1, "isochoric_heat_capacity_MJ_per_m3_K": 1.37, "heat_carriers": {"median_free_path_nm": 12, "median_speed_km_per_s": 1.9, "median_lifetime_ps": 4.7, "percent_of_heat_capacity_that_carries_half_the_heat": 1.3}, "frequency_below_which_heat_is_carried_cm-1": {"50%": 38, "90%": 119}, "percent_of_heat_by_frequency_cm-1": {"0 to 20": 19, "20 to 40": 33, "40 to 60": 10, "60 to 80": 7, "80 to 100": 14, "100 to 120": 6, "120 to 140": 3, "140 to 160": 3, "over 160": 4}, "percent_of_heat_by_branch": {"1": 37, "2": 16, "3": 9, "4": 1, "5": 1, "6": 3, "7 to 30": 34}, "modes_that_carry_the_most_heat": [{"branch": 1, "at": "q = (1/7, 0, 0)", "equivalent_wavevectors": 4, "frequency_cm-1": 9, "speed_km_per_s": 1.9, "lifetime_ps": 140, "percent_of_heat": 4.9}, {"branch": 1, "at": "q = (1/7, 0, 1/9)", "equivalent_wavevectors": 8, "frequency_cm-1": 16, "speed_km_per_s": 2.5, "lifetime_ps": 23, "percent_of_heat": 2.7}, {"branch": 1, "at": "q = (0, 0, 1/9)", "equivalent_wavevectors": 2, "frequency_cm-1": 11, "speed_km_per_s": 1.9, "lifetime_ps": 110, "percent_of_heat": 2.5}, {"branch": 1, "at": "q = (1/7, 1/7, 0)", "equivalent_wavevectors": 4, "frequency_cm-1": 13, "speed_km_per_s": 1.9, "lifetime_ps": 79, "percent_of_heat": 2.4}, {"branch": 3, "at": "q = (1/7, 0, 1/9)", "equivalent_wavevectors": 8, "frequency_cm-1": 30, "speed_km_per_s": 3.9, "lifetime_ps": 8.3, "percent_of_heat": 2.3}, {"branch": 2, "at": "q = (0, 0, 1/9)", "equivalent_wavevectors": 2, "frequency_cm-1": 12, "speed_km_per_s": 1.9, "lifetime_ps": 100, "percent_of_heat": 2.3}, {"branch": 2, "at": "q = (1/7, 0, 0)", "equivalent_wavevectors": 4, "frequency_cm-1": 12, "speed_km_per_s": 3.1, "lifetime_ps": 21, "percent_of_heat": 1.9}, {"branch": 3, "at": "q = (1/7, 1/7, 1/9)", "equivalent_wavevectors": 8, "frequency_cm-1": 35, "speed_km_per_s": 3.8, "lifetime_ps": 6.1, "percent_of_heat": 1.4}], "heat_capacity_weighted_anharmonic_linewidth_percent_of_frequency": 7.9, "that_linewidth_without_four_phonon_scattering_percent": 4.1, "cubic_forces_at_classical_thermal_displacements_percent_of_harmonic": 29, "four_phonon_percent_of_heat_carrying_phonons_scattering": 25, "tunnelling_percent_of_conductivity": 25}, "ground_state": {"method": "r²SCAN+rVV10", "program": "dft", "energy_above_hull_meV_per_atom": 20, "magnetic_order": "none"}, "notes_on_the_results": {"notes": ["The conductivity would be 37% higher without four-phonon scattering, and 1% lower in the relaxation-time approximation.", "Our own correction for the longest sound waves, which phono3py's mesh samples poorly, gives 8% of the conductivity.", "The grains' walls are taken to scatter every phonon. The conductivity in grains includes 0.38 W/(m K) of tunnelling, which was calculated again with the walls' scattering added to the modes' widths.", "Tunnelling isn't calculated again for the mean values without four-phonon scattering and with one isotope of each element, but is held at 0.38 W/(m K).", "By the fitted force constants, the lowest optical mode at Γ is 61 cm⁻¹, moving the atoms mostly perpendicular to c, with 68% of its kinetic energy on Sn, 20% on Se (18% on Se2) and 12% on Sr; and the lowest mode of the waves that double the cell, at q = (1/2, 1/2, 0), is 42 cm⁻¹, moving the atoms mostly along c, with 52% of its kinetic energy on Sr and 45% on Se (45% on Se2). A mode can be low because its atoms are heavy, so these shares needn't show which atom is held most loosely.", "At 600 K its phonons are strongly damped. Heat then also shifts their frequencies, which is left out, and can change the value by a third or more.", "A separate calculation of its harmonic spectrum, by frozen waves, found no imaginary mode at its own wavevectors."]}, "run_times": {"this_property": ["Drawing of randomly displaced supercells: 1 s on 4 vCPUs (AMD EPYC).", "r²SCAN+rVV10 single point, 138 runs: from 5 s (30 atoms, 2×2×2 k-mesh) to 25 s (50 atoms, 12 k-points) on 16 vCPUs (AMD EPYC), summing to 35 min.", "r²SCAN+rVV10 single point, 8 runs (30 atoms, 6 k-points): 23 to 26 s each on 4 vCPUs (AMD EPYC), summing to 3.4 min.", "r²SCAN DFPT permittivity and Born charges with their ground state (10 atoms, 45 k-points, 6×6×6 k-mesh for the density and further k-points of its own for the field's response): 90 s on 16 vCPUs (AMD EPYC).", "phono3py and FourPhonon, phonon Boltzmann transport with three-phonon scattering and randomly sampled four-phonon processes, after a fit of force constants to given forces (10 atoms, 882 three-phonon q-points): 2.6 min on 16 vCPUs (Intel Xeon).", "Together these used 11 vCPU-hours."]}}